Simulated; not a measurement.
{"formula": "Cs2AgCl3", "space_group": "Pnma", "property": "electric field gradients and quadrupole couplings", "method": {"name": "r²SCAN+rVV10", "program": "dft", "known_error": "In our tests on 74 crystals, 83 quadrupole couplings of various elements lay typically 10% from the measured ones, and within 25% four times in five, though small ones can be far off."}, "notes": ["The gradients are for atoms at rest. Vzz is the tensor's principal value of largest size. A coupling is the size of eQVzz/h, for the isotope's tabulated quadrupole moment Q (Stone, IAEA, INDC(NDS)-0833, 2021). A site's number counts its element's sites in the structure's order.", "The remaining notes are on the crystal's structure and ground state.", "r²SCAN+rVV10 puts Cu's and Ag's filled d levels too high, so such a compound's gap is typically 1 to 2 eV too narrow, and can close."], "structure": {"cell": {"a": 13.087, "b": 4.513, "c": 13.685}, "sites": [["Cs", "4c", 0.0127, 0.25, 0.173], ["Cs", "4c", 0.1732, 0.25, 0.5188], ["Ag", "4c", 0.2544, 0.25, 0.8005], ["Cl", "4c", 0.137, 0.25, 0.951], ["Cl", "4c", 0.2765, 0.25, 0.2106], ["Cl", "4c", 0.4421, 0.25, 0.8595]], "relaxed_in": "r²SCAN+rVV10", "starting_structure": "a measured one from the Crystallography Open Database"}, "values": {"sites": {"Cs1": {"Vzz_1e21_V_per_m2": 6.36, "asymmetry": 0.69, "isotope": "133Cs", "quadrupole_coupling_size_MHz": 0.527, "highest_NQR_line_MHz": 0.107}, "Cs2": {"Vzz_1e21_V_per_m2": -1.54, "asymmetry": 0.56, "isotope": "133Cs", "quadrupole_coupling_size_MHz": 0.128, "highest_NQR_line_MHz": 0.027}, "Ag": {"Vzz_1e21_V_per_m2": 2.59, "asymmetry": 0.4}, "Cl1": {"Vzz_1e21_V_per_m2": 6.5, "asymmetry": 0.06, "Vzz_axis": "towards a neighbouring Ag", "isotope": "35Cl", "quadrupole_coupling_size_MHz": 12.8, "highest_NQR_line_MHz": 6.43}, "Cl2": {"Vzz_1e21_V_per_m2": 8.41, "asymmetry": 0.59, "Vzz_axis": "along b", "isotope": "35Cl", "quadrupole_coupling_size_MHz": 16.6, "highest_NQR_line_MHz": 8.78}, "Cl3": {"Vzz_1e21_V_per_m2": 6.48, "asymmetry": 0.17, "Vzz_axis": "towards a neighbouring Ag", "isotope": "35Cl", "quadrupole_coupling_size_MHz": 12.8, "highest_NQR_line_MHz": 6.43}}}, "ground_state": {"method": "r²SCAN+rVV10", "program": "dft", "energy_above_hull_meV_per_atom": 6, "magnetic_order": "none"}, "notes_on_the_results": {"notes": ["By Löwdin's projections, Cl1's p orbital along the axis of Vzz holds 1.79 electrons, and the two across it 1.85 each on average; Cl2's p orbital along the axis of Vzz holds 1.78 electrons, and the two across it 1.86 each on average; Cl3's p orbital along the axis of Vzz holds 1.79 electrons, and the two across it 1.85 each on average. These counts move charge from anions to cations, so they compare only between sites with like neighbours, and to about 0.03 electron. In our tests an imbalance of under 0.2 electron followed the gradient poorly."]}, "run_times": {"this_property": ["r²SCAN+rVV10 single point with electric field gradients (24 atoms, 48 k-points): 19 s on 16 vCPUs (AMD EPYC).", "r²SCAN+rVV10 single point (24 atoms, 48 k-points): 34 s on 16 vCPUs (AMD EPYC).", "Together these used 14 vCPU-minutes."]}}